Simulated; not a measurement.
{"formula": "NaAcMo2O8", "space_group": "I-4", "property": "band gap", "method": {"name": "HSE06, without phonons or spin–orbit coupling, but for the values that name the coupling", "program": "dft"}, "notes": ["The change that spin–orbit coupling makes to the gap is from HSE06 made self-consistent with it."], "values": {"band_gap_eV": 5.17, "gap_type": "direct", "valence_top_at": "Γ", "conduction_bottom_at": "Γ", "least_direct_gap_eV": 5.17, "band_gap_with_spin_orbit_eV": 5.15, "least_direct_gap_with_spin_orbit_eV": 5.15}, "structure": {"cell": {"a": 5.433, "c": 11.851}, "sites": [["Na", "2a", 0, 0, 0], ["Ac", "2c", 0, 0.5, 0.25], ["Mo", "2b", 0, 0, 0.5], ["Mo", "2d", 0, 0.5, 0.75], ["O", "8g", 0.1398, 0.2308, 0.416], ["O", "8g", 0.1369, 0.738, 0.8312]], "relaxed_in": "r²SCAN", "starting_structure": "a calculated one from the Alexandria database"}, "ground_state": {"method": "r²SCAN", "program": "dft", "energy_above_hull_meV_per_atom": 0, "band_gap_eV": 4.11, "band_gap_with_spin_orbit_eV": 4.09, "magnetic_order": "none"}, "notes_on_the_results": {"on_the_method": {"known_error": "In our tests on 35 oxides of early transition metals to which it gave over 4 eV, HSE06's gap was always wider than the measured one, mostly an edge of absorption, by 1.0 eV on average."}}, "run_times": {"this_property": ["HSE06 single point with band energies (12 atoms, 32 k-points, bands at 3 k-points): 17 s on 16 vCPUs (AMD EPYC).", "HSE06 single point (12 atoms, 3×3×3 k-mesh): 8 s on 16 vCPUs (AMD EPYC).", "HSE06+SOC single point (12 atoms, 3×3×3 k-mesh): 2.0 min on 32 vCPUs (Intel Xeon).", "Together these used 71 vCPU-minutes."]}}